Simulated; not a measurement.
{"material": "amorphous Ge₃₇Ga₆Te₅₇", "nominal_atomic_percent": {"Ga": 6.0, "Ge": 37.0, "Te": 57.0}, "how_its_cells_were_made": "A learned potential (a NEP) cooled 6 melts of about 100 atoms (starting temperature 1200 K) at 0.7 to 2.1 K/ps, under 0.3 GPa, and another, PET-MAD, annealed them. VASP, in r²SCAN+rVV10 without spin, then relaxed each glass's atoms and volume at 0 K. The melts were cooled under a load, which was chosen to bring six trial glasses near their measured densities. So fast a quench leaves more disorder than a real glass has, and the composition may really crystallise or unmix.", "remarks": ["Some of these results are doubtful; see the notes after them."], "cell": "Number 3 of 5. One cell's values scatter about the glass's.", "atoms_in_the_cell": {"Ga": 6, "Ge": 37, "Te": 57}, "structure": {"method": "A learned potential's quench, last relaxed in r²SCAN+rVV10 by our DFT code.", "cubic_cell_side_angstrom": 14.606, "positions_angstrom": {"Ga": [[4.43, 2.21, 6.82], [14.12, 11.76, 4.35], [12.24, 5.58, 3.42], [12.89, 14.32, 12.51], [1.62, 1.38, 13.83], [7.71, 8.32, 7.71]], "Ge": [[8.83, 3.15, 2.66], [14.18, 3.74, 10.73], [8.8, 12.13, 7.84], [9.1, 5.35, 5.82], [3.97, 1.21, 2.8], [13.63, 0.18, 2.1], [9.18, 13.94, 6.15], [14.46, 9.96, 7.98], [2.42, 1.7, 9.98], [3.46, 9.03, 14.0], [14.07, 8.07, 1.34], [8.16, 3.65, 0.17], [6.34, 10.45, 1.36], [0.41, 7.58, 5.09], [5.85, 6.57, 1.21], [6.8, 14.6, 5.55], [10.75, 14.14, 4.14], [10.05, 0.79, 10.0], [3.59, 9.32, 9.97], [8.92, 10.54, 4.52], [3.83, 12.84, 11.36], [13.65, 4.04, 0.03], [2.35, 9.57, 7.76], [7.25, 5.93, 11.61], [9.84, 3.08, 11.5], [1.74, 6.83, 11.94], [12.57, 6.99, 9.84], [10.83, 11.9, 10.81], [9.15, 5.28, 8.47], [0.89, 0.32, 5.78], [1.25, 4.33, 7.42], [2.67, 13.47, 7.09], [10.65, 0.95, 0.17], [6.03, 7.32, 4.58], [12.55, 9.12, 12.7], [4.3, 12.68, 13.87], [9.65, 7.96, 0.77]], "Te": [[0.72, 13.66, 13.2], [12.64, 1.26, 4.45], [10.74, 10.6, 8.37], [12.37, 14.05, 9.92], [11.63, 8.06, 2.74], [2.28, 6.9, 0.2], [5.87, 3.19, 2.99], [9.02, 10.42, 1.82], [8.94, 0.34, 2.33], [2.64, 2.34, 4.93], [0.72, 9.56, 3.35], [6.19, 8.49, 14.01], [3.71, 3.83, 8.69], [2.0, 3.41, 12.16], [5.56, 10.93, 10.64], [8.34, 1.46, 13.34], [10.97, 13.1, 13.75], [9.55, 8.18, 5.83], [13.96, 12.34, 6.91], [5.29, 13.66, 3.67], [13.52, 10.49, 10.5], [5.19, 14.45, 7.76], [13.77, 10.39, 14.57], [3.95, 7.09, 2.93], [0.71, 2.37, 1.48], [11.84, 12.0, 3.1], [7.95, 6.51, 2.8], [9.47, 5.4, 13.27], [4.24, 0.72, 14.32], [8.33, 13.33, 10.14], [6.79, 2.68, 5.63], [9.81, 1.49, 7.44], [13.0, 8.23, 6.64], [5.89, 6.56, 7.14], [11.66, 4.8, 5.8], [7.53, 3.72, 9.9], [1.82, 12.92, 9.56], [10.02, 9.4, 12.86], [6.24, 10.05, 4.57], [5.02, 0.61, 11.54], [11.51, 4.52, 9.44], [4.35, 6.94, 10.46], [1.2, 13.58, 3.34], [3.1, 11.19, 5.89], [0.28, 5.47, 3.62], [14.61, 2.12, 8.56], [11.45, 3.93, 1.56], [0.56, 6.25, 9.32], [1.83, 9.72, 11.95], [3.09, 11.14, 0.99], [12.57, 2.36, 12.73], [5.57, 4.31, 14.5], [6.46, 10.69, 7.41], [8.89, 7.55, 9.94], [13.29, 6.64, 12.57], [2.7, 7.39, 6.31], [6.85, 12.38, 14.19]]}}, "density": {"method": "The volume that VASP's r²SCAN+rVV10 gave after the learned potential's quench.", "known_error": "It was about 4% under the measured density in 32 chalcogenide glasses and films.", "g_per_cm3": 5.53}, "thermal_conductivity": {"method": "Calculated by the harmonic theory of Allen and Feldman, in r²SCAN+rVV10 without spin, by our plane-wave PAW DFT code. That relaxed the cell's atoms again at its volume, to 0.003 eV/Å, and found its force constants by perturbation theory, at 420 eV and Γ. They were interpolated to 4×4×4 wavevectors. The long-ranged forces of the Born charges are left out in this cell, where the filled and empty levels at that k-point, which may be a defect's, lie within 0.5 eV, and the levels there are smeared by 0.05 eV. A mode's diffusivity sums its couplings to the others by the heat flux, and we gave that sum's delta function a Gaussian's standard deviation of 0.31 meV, which is four spacings of the lower half of the modes. The modes have Bose–Einstein statistics, and the structure is frozen at every temperature. Anharmonicity, the long free paths of sound waves, any electrons' heat and a film's interfaces are left out.", "known_error": "It usually reads low, and it failed its check on changes. For about 35 chalcogenide glasses and films at room temperature, it gave a median of about 0.75 of the measured value, and 0.6 to 1.15 for eight in ten. Most bulk selenides read about 0.7, as did Ge₂Sb₂Te₅, the best-measured film, while one laboratory's films and two Te-rich glasses mostly read high. It followed the changes among bulk Ge–Ga–Se glasses, but among like tellurides it did worse than assuming none. Other temperatures are unchecked, and many such glasses soften or crystallise below 600 K.", "at_300_k_w_per_m_k": 0.158, "along_x_y_and_z_at_300_k_w_per_m_k": [0.158, 0.137, 0.179], "by_temperature_w_per_m_k": {"100 K": 0.147, "150 K": 0.154, "200 K": 0.156, "250 K": 0.157, "300 K": 0.158, "400 K": 0.159, "500 K": 0.159, "600 K": 0.159}}, "notes_on_the_results": {"remarks": ["1 of the 6 melts showed Bragg peaks at first, and ended amorphous only when cooled again, faster.", "1 of the 6 melts ended with crystallites or stacked layers, and is left out."]}, "run_times": ["r²SCAN+rVV10 relaxation, perturbation theory and Allen–Feldman sums in our DFT code (100 atoms): 2,458 s on 16 vCPUs (AMD EPYC)."]}